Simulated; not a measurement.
{"property": "how strain changes a hop's barrier", "host": "rutile GeO2", "formula": "GeO2", "defect": "Nb on a site of Ge paired with a vacancy of Ge", "symbol": "Nb_Ge–v_Ge", "method": "Plane-wave PAW DFT, in a supercell of 144 sites with one k-point away from Γ, Gaussian smearing of 0.01 eV and no symmetry, at 0 K and without vibrations, dispersion or spin–orbit coupling. The starts are the lowest form and the highest saddle of the lowest path for long-range travel that a search with elastic bands had found in r²SCAN, without strain and with an older build. That path keeps the vacancy within 5.2 Å of the guest. r²SCAN relaxed the atoms to 0.005 eV/Å without strain, and to 0.01 at each strain of the series. The saddle, to twice those forces, came from a minimum-mode search that tested its curvature and order once but not its ends, and was mostly followed by relaxations across that mode and our own Newton steps along it. HSE06 and PBEsol each moved the atoms again, without strain. Each method has its own lattice and elastic constants, and its cutoff's middle is 570 eV in r²SCAN, 510 eV in HSE06 and 510 eV in PBEsol. Each relaxed cell was searched for lower electronic states. A strained one starts from the unstrained structure and magnetic order, so another form may come lower under strain. Dipoles come from the stress less the perfect supercell's, averaged over the defect's own symmetry. Charged formation energies have Kumagai and Oba's correction, with r²SCAN's static permittivity and its slope in the strain. Their dipoles take the band edge's own slope, in place of the program's estimated offset. A barrier is a plain difference of energies.", "known_error": "This kind missed its check against measurements. The main methods missed five measured migration volumes, all small, by 93% of their mean size on average. Only one was in a host with a gap, germanium, where r²SCAN has the right sign but over twice the size. No saddle's anisotropy was checked. A migration volume can depend on the supercell's size, mostly in oxides and Ge. In r²SCAN a larger supercell changed 13 of 77 migration volumes by over 10% and 0.5 Å³, with a median of 19% among those. Ten of them were among the 32 in oxides, and two among the five in Ge.", "definitions": "Strain and stress are positive in tension. The conventional cell's a lies along x and its b in the plane of x and y, and tensors are listed as xx, yy, zz, yz, xz and xy. The elastic dipole is minus the formation energy's slope in the strain, with the atoms' chemical potentials fixed. The relaxation volume is that energy's slope in the pressure, where 1 Å³ is 6.24 meV/GPa. It's the crystal's change of volume at a fixed number of sites. An atom's listed neighbours are only its nearest, and may leave out bonds that are over about a tenth longer. So these volumes and the series leave out the new site that a vacancy's atom may take elsewhere, which its formation volume and enthalpy would include. A charged defect's values depend on where its electrons go, and have the Fermi level tied to the valence band's top unless they name the conduction band. Where a strain splits either edge, dipoles and slopes take its mean. The barrier is the saddle's energy over the lowest form's, which needn't lie beside it, and leaves out the defect's formation. The migration dipole is the saddle's less the mean over the lowest form's orientations, and a positive migration volume means that pressure raises the barrier. Under biaxial strain the crystal is a film on the named plane with a free face, and under uniaxial stress a bar along the named direction with free sides, both by linear elasticity. Slopes are for the printed orientation under each equivalent plane or direction. The series takes at each sign the one that lowers the energy most, as if the defect could turn, and does so for the form and the saddle separately, so it gives the easiest copy of this hop, which needn't be enough for long-range travel. The barrier's slopes hold only while a strain splits the lowest form's orientations by less than kT.", "notes": ["Another saddle on the path lay within 0.15 eV of this one, and could become the highest under strain.", "Another path's top lay within 0.15 eV of this saddle, and could come lower under strain.", "This charge needn't be the stable one at a given Fermi level.", "Without strain, one such path runs only along one line, or any equivalent one, and the search found none as low that spreads further."], "host_crystal": {"space_group": "P4_2/mnm", "a_b_c_Å": {"r²SCAN": [4.412, 4.412, 2.87], "HSE06": [4.408, 4.408, 2.861], "PBEsol": [4.428, 4.428, 2.884]}, "volume_per_atom_Å3": {"r²SCAN": 9.31, "HSE06": 9.27, "PBEsol": 9.42}, "bulk_modulus_GPa": {"r²SCAN": 241, "HSE06": 244, "PBEsol": 220}, "elastic_constants_in_r²SCAN_GPa": {"C11": 324, "C12": 181, "C13": 177, "C33": 581, "C44": 157, "C66": 259}, "band_gap_eV": {"r²SCAN": 2.5, "HSE06": 3.85, "PBEsol": 1.58}, "gap_under_pressure_meV_per_GPa": {"r²SCAN": 51.4, "HSE06": 52.8, "PBEsol": 51.4}}, "lowest_form": {"charge": -3, "net_spin_μB": 0, "structure_in_r²SCAN": {"point_group_within_0.1_Å": "mm2", "in_words": "One Nb has 2 O at 1.79 Å and 4 O at 2.00 to 2.14 Å, and lies 0.30 Å from a site of Ge, which in the perfect crystal has 6 neighbours at a mean 1.89 Å. A site of Ge, which in the perfect crystal has 6 neighbours at a mean 1.89 Å, is empty, with 6 O at 1.97 to 2.02 Å from its middle.", "nearest_atoms_Å": ["Nb 0.00 0.00 -1.28", "O -0.99 0.99 -0.17", "O 0.99 -0.99 -0.17", "O 0.91 -0.91 2.78", "O -0.91 0.91 2.78", "O -1.40 -1.40 -1.56", "O 1.40 1.40 -1.56", "O -1.42 -1.42 1.25", "O 1.42 1.42 1.25", "O -0.87 0.87 -3.03", "O 0.87 -0.87 -3.03"]}, "Bader_charges_and_volumes_in_r²SCAN": "Nb +2.86 e and 8.8 Å³; the perfect host's Ge +2.61 e and 5.9 Å³; the perfect host's O -1.31 e and 11.0 Å³", "elastic_dipole_eV": {"r²SCAN": [24.7, 24.7, 11.6, 0.0, 0.0, 1.2], "HSE06": [25.0, 25.0, 12.4, 0.0, 0.0, 1.3], "PBEsol": [22.1, 22.1, 10.0, 0.0, 0.0, 1.3]}, "relaxation_volume_Å3": {"r²SCAN": 15.0, "HSE06": 15.2, "PBEsol": 14.7}, "relaxation_volume_with_the_Fermi_level_at_the_conduction_band_Å3": {"r²SCAN": -9.6, "HSE06": -10.1, "PBEsol": -10.0}}, "saddle": {"charge": -3, "net_spin_μB": 0, "structure_in_r²SCAN": {"point_group_within_0.1_Å": "1", "in_words": "One Nb has 6 O at 1.79 to 2.14 Å, and lies 0.20 Å from a site of Ge, which in the perfect crystal has 6 neighbours at a mean 1.89 Å. One Ge lies between the sites, with 3 O at 1.66 to 1.79 Å and 1 O at 1.96 Å. A site of Ge, which in the perfect crystal has 6 neighbours at a mean 1.89 Å, is empty, with 6 O at 1.91 to 2.06 Å from its middle. A site of Ge, which in the perfect crystal has 6 neighbours at a mean 1.89 Å, is empty, with 6 O at 1.91 to 2.04 Å from its middle.", "nearest_atoms_Å": ["Nb -1.14 -0.55 -1.53", "Ge 0.97 -0.35 0.52", "O 0.20 0.80 1.44", "O -0.02 -1.60 -0.24", "O -2.05 0.30 -0.26", "O 2.57 0.11 -0.14", "O 0.35 0.59 -1.64", "O 2.11 2.42 -1.69", "O -0.09 -1.56 2.68", "O 1.98 -1.90 1.18", "O -1.94 0.20 -3.15", "O -1.98 0.20 2.72", "O -0.24 2.92 -0.21", "O 2.13 2.44 1.32", "O -2.41 -2.10 -1.63", "O -2.44 -2.11 1.17", "O -0.18 -1.58 -3.15"]}, "Bader_charges_and_volumes_in_r²SCAN": "Nb +2.87 e and 8.6 Å³; Ge +2.46 e and 7.0 Å³", "elastic_dipole_eV": {"r²SCAN": [37.5, 35.2, 22.5, 6.1, 3.0, -3.5], "HSE06": [38.6, 36.0, 23.7, 6.1, 3.1, -3.7], "PBEsol": [33.4, 31.5, 19.2, 5.6, 2.7, -3.4]}, "relaxation_volume_Å3": {"r²SCAN": 22.8, "HSE06": 23.2, "PBEsol": 22.2}, "relaxation_volume_with_the_Fermi_level_at_the_conduction_band_Å3": {"r²SCAN": -1.9, "HSE06": -2.2, "PBEsol": -2.5}}, "hop": {"largest_moves_between_its_ends": "Ge by (-2.2, -2.2, 1.5) Å", "barrier_eV": {"r²SCAN": 4.25, "HSE06": 4.25, "PBEsol": 3.91}, "migration_dipole_eV": {"r²SCAN": [12.9, 10.6, 10.9, 6.1, 3.0, -3.5], "HSE06": [13.6, 11.0, 11.3, 6.1, 3.1, -3.7], "PBEsol": [11.4, 9.5, 9.2, 5.6, 2.7, -3.4]}, "migration_volume_Å3": {"r²SCAN": 7.7, "HSE06": 8.0, "PBEsol": 7.5}, "slopes_of_the_barrier": {"meV_per_%_of_biaxial_strain": {"(0 0 1)": {"r²SCAN": -169, "HSE06": -177, "PBEsol": -152}}, "meV_per_%_of_strain_under_uniaxial_stress": {"[1 0 0]": {"r²SCAN": -62, "HSE06": -68, "PBEsol": -52}, "[0 1 0]": {"r²SCAN": -28, "HSE06": -30, "PBEsol": -24}}}, "classical_rates_with_an_assumed_prefactor_of_1e13_per_s": {"at_400_°C": {"log10_of_hops_per_s": {"r²SCAN": -18.8, "HSE06": -18.8, "PBEsol": -16.3}, "factor_at_1_GPa_of_pressure": {"r²SCAN": 0.44, "HSE06": 0.42, "PBEsol": 0.45}, "range_of_the_methods_in_decades": 2.6}}}, "agreement_of_the_methods": "Each of the defect's volumes and slopes has 3 methods. Of the 8 that aren't close to zero, they agree on every sign, and their range is a median 10% of the largest size.", "series_in_r²SCAN": {"hydrostatic_pressure": {"volume_change_%": [-1.5, 0.0, 1.5], "pressure_GPa": [3.79, 0.0, -3.44], "lowest_form": {"mean_distance_from_Nb_to_its_4_nearest_O_Å": [1.891, 1.9, 1.909], "mean_distance_from_an_empty_site_of_Ge_to_its_neighbours_Å": [1.978, 2.0, 2.021]}, "saddle": {"mean_distance_from_Nb_to_its_3_nearest_O_Å": [1.869, 1.874, 1.879], "mean_distance_from_an_empty_site_of_Ge_to_its_neighbours_less_any_that_has_left_its_site_Å": [1.965, 1.984, 2.003]}, "barrier_eV": [4.42, 4.25, 4.072]}, "biaxial_strain_on_(0 0 1)": {"strain_%": [-2.0, -1.0, 0.0, 1.0, 2.0], "stress_GPa": [-8.91, -4.21, 0.0, 3.72, 6.98], "volume_change_per_unit_strain": 1.39, "lowest_form": {"mean_distance_from_Nb_to_its_4_nearest_O_Å": [1.879, 1.889, 1.9, 1.911, 1.923], "mean_distance_from_an_empty_site_of_Ge_to_its_neighbours_Å": [1.963, 1.982, 2.0, 2.016, 2.031]}, "saddle": {"mean_distance_from_Nb_to_its_3_nearest_O_Å": [1.86, 1.868, 1.874, 1.88, 1.886], "mean_distance_from_an_empty_site_of_Ge_to_its_neighbours_less_any_that_has_left_its_site_Å": [1.954, 1.97, 1.984, 1.997, 2.01]}, "barrier_eV": [4.53, 4.406, 4.25, 4.071, 3.868]}, "uniaxial_stress_along_[1 0 0]_unless_another_is_named": {"strain_%": [-1.0, 0.0, 1.0], "stress_GPa": [-2.09, 0.0, 2.06], "volume_change_per_unit_strain": 0.37, "lowest_form": {"mean_distance_from_Nb_to_its_4_nearest_O_Å": [1.897, 1.9, 1.903], "mean_distance_from_an_empty_site_of_Ge_to_its_neighbours_Å": [1.995, 2.0, 2.004]}, "saddle": {"direction": ["[0 1 0]", null, "[1 0 0]"], "mean_distance_from_Nb_to_its_3_nearest_O_Å": [1.873, 1.874, 1.876], "mean_distance_from_an_empty_site_of_Ge_to_its_neighbours_less_any_that_has_left_its_site_Å": [1.982, 1.984, 1.989]}, "barrier_eV": [4.285, 4.25, 4.192]}}, "run_times": ["r²SCAN relaxation and search for lower states of the perfect supercell, in the DFT code (144 atoms): 155 s on 8 vCPUs (Intel Xeon).", "r²SCAN relaxation and search for lower states, in the DFT code (143 atoms): 252 s on 8 vCPUs (AMD EPYC 9755).", "r²SCAN relaxations and searches for lower states under strain of the perfect supercell, in the DFT code, 4 runs (144 atoms): 183 to 333 s each on 8 vCPUs (AMD EPYC).", "r²SCAN relaxations and searches for lower states under strain, in the DFT code (143 atoms): 1,246 s on 8 vCPUs (AMD EPYC 9755).", "r²SCAN saddle search and search for lower states, in the DFT code (143 atoms): 662 s on 8 vCPUs (AMD EPYC 9755).", "r²SCAN saddle searches and searches for lower states under strain, in the DFT code (143 atoms): 1,967 s on 8 vCPUs (AMD EPYC 9755).", "HSE06 relaxation and search for lower states of the perfect supercell, in the DFT code (144 atoms): 21 s on one H200.", "HSE06 relaxation and search for lower states, in the DFT code (143 atoms): 37 s on one H100.", "HSE06 saddle search and search for lower states, in the DFT code (143 atoms): 28 s on one H100.", "PBEsol relaxation and search for lower states of the perfect supercell, in the DFT code (144 atoms): 51 s on 8 vCPUs (AMD EPYC).", "PBEsol relaxation and search for lower states, in the DFT code (143 atoms): 112 s on 8 vCPUs (AMD EPYC 9755).", "PBEsol saddle search and search for lower states, in the DFT code (143 atoms): 168 s on 8 vCPUs (AMD EPYC 9755)."]}